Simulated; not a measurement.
{"subject": "Diffusion of one W adatom on Ir(111) with a quarter monolayer of S", "series": ["Adatoms on Ir(111) with a quarter monolayer of S, in which the adatom changes", "W adatoms on Ir(111), with a quarter monolayer of an adsorbate, in which the adsorbate changes"], "substrate": "The cell has Ir₆₄S₄ and one adatom, in 10.84 × 10.84 Å at 60°, and is 23.7 Å high. It was cut from the fcc crystal (a = 3.834 Å in r²SCAN+rVV10), with close-packed rows along x, and its lowest 32 atoms are held. The added element's arrangement is a chosen model, p(2×2) and begun in the fcc hollows, and wasn't compared with others, such as mixed, clustered or misfitted ones. The clean slab was relaxed in each semilocal method, also from one random shake, which found nothing lower by over 0.02 eV. No other reconstruction was tried, whatever the real face does.", "method": {"r²SCAN+rVV10": "Plane-wave PAW in the DFT code, with a cutoff of 570 eV (the middle of a smooth one), 3 × 3 k-points centred on Γ, Gaussian smearing of 0.15 eV extrapolated to zero, and a dipole correction. Sites and saddles were run without spin, unless a test of each found a lower magnetic state. Each site and saddle is converged to 0.03 eV/Å on DFT's own forces, and each saddle's DFT curvature along its path is negative or nearly zero, unless a doubt says otherwise. Forces had an SCF tolerance of 1e-6 eV an atom, which is looser than the default. Each energy had the default, and the program's search for lower electronic states.", "PBEsol": "Converged in the same way at its own lattice constant (-0.1%), with a cutoff of 420 eV. Its points began at r²SCAN+rVV10's, and it had no search of its own for other sites or paths.", "RPBE": "Converged in the same way at its own lattice constant (+1.4%), with a cutoff of 420 eV. Its points began at r²SCAN+rVV10's, and it had no search of its own for other sites or paths.", "search": "The learned potential PET-MAD-S v1.6.0, corrected to this case's 160 r²SCAN+rVV10 points, proposed the structures. From 10 unlike places it found 54 sites and traced 204 paths between sites. Exchange with the surface's atoms isn't covered. Every energy here is DFT's, but which sites a saddle joins, and the stability of each point in other directions, rest on that corrected potential.", "left_out": "The energies have no zero-point or thermal part, and no spin–orbit coupling. The cell is neutral, and the surface has no defects but those named."}, "known_errors": ["No measurement on a strained, capped, alloyed or partly covered metal was compared. Against 87 measured barriers on flat faces, mostly of metals, r²SCAN+rVV10's median error is 26% (0.08 eV), more often too high than too low, which misses our mark of 20%. Between cases that share an adatom or a substrate and differ by over 0.1 eV, it has the right order in 169 of 186 pairs, with a mean error of 47% of the mean difference. The measurements have errors too, and those of different laboratories sometimes differ severalfold. On the 67 that all three have, the median errors are 25% in r²SCAN+rVV10, 26% in PBEsol and 19% in RPBE.", "Against 26 measured adsorption energies of metal atoms, nearly all on metals, r²SCAN+rVV10's median error is 26% (0.53 eV; always guessing the measured median gives 15%), and it binds too strongly in 21. That misses our mark of 10%.", "A harder search from other starts, begun on another potential, was made for 24 random cases of this sort. It changed none of 31 barriers by over 0.03 eV, and 2 more had a value in only one of the searches. Rearranged structures are only met by chance, and it met one over 0.1 eV below the usual search's lowest in 1 of those cases. In one its lowest site was 1.6 eV (20%) higher.", "In 15 random cases on flat metals, two more layers with a finer k-mesh and more vacuum changed barriers by a mean of 0.01 eV (2% of their mean size) and at most 0.03 eV, and adsorption energies by a mean of 0.04 eV (1% or less of their mean size) and at most 0.14 eV. In 1 case the larger cell gave no barrier. In one more the two cells' lowest sites were unlike structures, 2.8 eV apart.", "In 11 random cases on flat metals, a wider cell changed barriers by a mean of 0.01 eV (3% of their mean size) and at most 0.07 eV, and adsorption energies by a mean of 0.04 eV (1% of their mean size) and at most 0.11 eV. In one more the two cells' lowest sites were unlike structures, 1.1 eV apart."], "meanings": "An adsorption energy is from the clean slab and the free atom, and is negative where the atom binds. A barrier for hopping is the highest saddle on the lowest route that was found from the adatom's lowest site to a copy of it, less that site's energy. A structure counts as rearranged, and not as a site, if an atom of the slab has left its place, or if the adatom lies over 2 Å below where it would touch the slab from above (by covalent radii). The capping S isn't counted in that height, so a site may lie between the caps or under them. At a site the S may have moved to the next hollow, but not off the slab.", "doubts": ["Some of these results are doubtful; see the notes after them."], "energies_eV": {"adsorption energy": {"r²SCAN+rVV10": -6.585, "PBEsol": -7.076, "RPBE": -6.149}}, "not_found": ["r²SCAN+rVV10 has no barrier for hopping in the easiest direction, as its search ended with no route whose site and highest saddle it had both matched to converged ones."], "agreement_between_methods": ["The adsorption energy spans 0.927 eV among these 3 methods, or 14% of their mean size.", "They agree on the sign of each energy that more than one of them gives."], "sites_and_saddles_in_r²SCAN+rVV10": {"lowest site": {"nearest_neighbours_A": "2 S at 2.25, 1 Ir at 2.38, 1 Ir at 2.39", "height_over_the_clean_slab's_outermost_atom_A": 0.22, "most_displaced_atom_of_the_slab": "S, by 1.87 Å, with its neighbours 1 W at 2.25, 1 Ir at 2.43 Å", "adatom's_Bader_charge_e": 1.44, "adatom's_Hirshfeld_moment_muB": 0.0, "change_in_the_work_function_eV": 0.1, "atoms_around_the_adatom_A": "W 0.00 0.00 0.00; S -1.88 -1.06 0.63; S 1.87 1.08 0.61; Ir -0.76 1.22 -1.89; Ir 0.70 -1.28 -1.90; Ir 2.05 1.18 -1.80; Ir -2.09 -1.18 -1.79; Ir -0.70 -3.53 -1.88; Ir 0.67 3.54 -1.89; Ir 3.39 -1.19 -1.95; Ir -3.44 1.19 -1.95; Ir 0.66 0.39 -4.10"}}, "clean_surface": {"work_function_eV": {"r²SCAN+rVV10": 5.2, "PBEsol": 5.09, "RPBE": 4.99}}, "free_atom": {"moment_muB": {"r²SCAN+rVV10": 6.0, "PBEsol": 6.0, "RPBE": 6.0}, "note": "Each is that method's lowest state, while the real atom has 4 unpaired electrons (by ASE's table)."}, "notes_on_the_results": {"doubts": ["The search in r²SCAN+rVV10 stopped at its limit of paths or time, with rival routes untraced, so a barrier may be too high."]}, "run_times": ["r²SCAN+rVV10 relaxation of a bulk metal in the DFT code (1 atoms): 12 s on 8 vCPUs (AMD EPYC).", "r²SCAN+rVV10 relaxation of a clean slab (68 atoms): 721 s on 16 vCPUs (AMD EPYC).", "search for sites and paths on the learned potential PET-MAD-S v1.6.0 (69 atoms): 3,262 s on 8 vCPUs (Intel Xeon).", "r²SCAN+rVV10 single points that steer the search in the DFT code, 32 runs (69 atoms): 10 to 42 s each on one H100.", "search for sites and paths on the learned potential PET-MAD-S v1.6.0, corrected to the DFT points so far, 11 runs (69 atoms): 2,182 to 14,417 s each on 16 vCPUs (AMD EPYC, Intel Xeon).", "r²SCAN+rVV10 points that settle a minimum, and its search for lower states, in the DFT code, 5 runs (69 atoms): 63 to 113 s each on one H100.", "r²SCAN+rVV10 points that settle a saddle, and its search for lower states, in the DFT code, 14 runs (69 atoms): 35 to 119 s each on one H100.", "r²SCAN+rVV10 single point of a clean slab, with the search for lower states, in the DFT code (68 atoms): 1,242 s on 16 vCPUs (Intel Xeon).", "r²SCAN+rVV10 states of a free atom in the DFT code (1 atoms): 43 s on 8 vCPUs (AMD EPYC).", "PBEsol relaxation of a bulk metal in the DFT code (1 atoms): 8 s on 8 vCPUs (AMD EPYC).", "PBEsol relaxation of a clean slab, 2 runs (68 atoms): 19 to 321 s each on 16 vCPUs (AMD EPYC, Intel Xeon).", "PBEsol single point of a clean slab, with the search for lower states, in the DFT code (68 atoms): 441 s on 16 vCPUs (Intel Xeon 6975P-C).", "PBEsol states of a free atom in the DFT code (1 atoms): 13 s on 8 vCPUs (AMD EPYC).", "PBEsol points that settle a minimum, and its search for lower states, in the DFT code (69 atoms): 29 s on one H100.", "RPBE relaxation of a bulk metal in the DFT code (1 atoms): 9 s on 8 vCPUs (AMD EPYC).", "RPBE relaxation of a clean slab, 2 runs (68 atoms): 25 to 428 s each on 16 vCPUs (AMD EPYC, Intel Xeon 6975P-C).", "RPBE single point of a clean slab, with the search for lower states, in the DFT code (68 atoms): 285 s on 16 vCPUs (Intel Xeon).", "RPBE states of a free atom in the DFT code (1 atoms): 13 s on 8 vCPUs (AMD EPYC).", "RPBE points that settle a minimum, and its search for lower states, in the DFT code (69 atoms): 30 s on one H100."]}